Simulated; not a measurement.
{"material": "MoSSe (Se–Mo–S from the bottom) on MoSSe (S–Mo–Se from the bottom), parallel, under a vertical pressure of 1 GPa", "series": ["MoSSe (Se–Mo–S from the bottom) on MoSSe (S–Mo–Se from the bottom), parallel: the vertical pressure changes"], "method": "Plane-wave PAW DFT in VASP, with static nuclei and a dipole correction, for a free-standing stack. It's relaxed in r²SCAN+rVV10 at 380 eV and 12×12 k-points, and again in each of rev-vdW-DF2, optB86b-vdW and LDA, on that method's own lattice. The lattice is the lone layer's. HSE06-D3(BJ) gives single points on the r²SCAN+rVV10 structures, at 350 eV and 9×9 k-points. Levels are generalised Kohn–Sham ones, on the mesh and the lines of symmetry, or for HSE06 on its mesh and at the main method's edges and valleys. Spin–orbit coupling is left out unless it's named, and starts with spin were tried in r²SCAN+rVV10. Each layer's type of structure is assumed, and it may never have been made in that form. The whole upper layer is shifted along the cell's long diagonal, and at each shift only its mean place in the plane is held. Each stacking keeps its symmetry, which in the hollows is threefold. Barriers and stresses are read from a Fourier series through those energies and slopes. The pressure is a constant force on the outermost atoms, whose work the energies include. Real bilayers switch by moving their walls, so the barrier gives no coercive field. The FFT grids are set by hand, so that compared runs share them, and VASP warns wherever one is under its accurate size.", "definitions": "In the eclipsed stacking the facing anions lie over each other, and the hollow ones are a third and two thirds of the cell's long diagonal from it. A stacking's letters are its planes' sites from the bottom, with capitals for the anions and a space between layers. Two layers are parallel if the sites run the same way from the first plane of each to its second. The binding energy is against the layers alone on the same lattice, per area of one interface, and a spacing is between the facing planes of atoms. The potential's step is the electrostatic potential in the vacuum above less that below, and so is positive where the dipole points up. An electron's vacuum level is that much higher below than above. The polarisation is the dipole per area, which is ε₀ times the step. The moved electrons are those that cross the middle of a gap as the layers are put together.", "known_errors": ["Against measurements, r²SCAN+rVV10's mean absolute error, as a share of their mean, is 16% for the steps of BN's and four dichalcogenides' parallel stacks of 2 to 6 layers (chiefly Wang et al., arXiv:2108.07659, and Cao et al., arXiv:2407.20303; 14 values, mostly too low; 18% in changes between like cases, with 13 of 16 the right way; mark met); 2.8% for a BN bilayer's steps up to 1.7 GPa (arXiv:2609.30491; 5 values, mostly too high; 13% in changes between like cases, with 10 of 10 the right way; mark met); 6% for the splittings at K between the layers of WSe₂ (2 values; 36% in changes between like cases, with 1 of 1 the right way; mark met); 7% for bilayers' shear modes (10 values, mostly too low; 29% in changes between like cases, with 4 of 4 the right way; mark met); 6% for their breathing modes (7 values, mostly too low; 48% in changes between like cases, with 5 of 5 the right way; mark met); 51% for a shear wall's width in WS₂ (Weston et al., arXiv:1911.12664, who don't define it; 1 value, too high; mark missed); 0.3% for hexagonal layers' lattice constants, against their bulk crystals' (11 values, mostly too high; 2.2% in changes between like cases, with 53 of 53 the right way; mark met); 1.6% for the distances between layers' middles, against their bulk crystals' (13 values, mostly too high; 3.4% in changes between like cases, with 67 of 67 the right way; mark met). The marks are our own, and were set beforehand.", "Barriers and binding energies weren't checked against measurements. In an early sample of these bilayers, the bridge's energy differs from the RPA's by 6% (40 cases, and 30% at worst) in r²SCAN+rVV10, and by 77% (40 cases, mostly above, and 124% at worst) in HSE06-D3(BJ). Neither the RPA nor HSE06-D3(BJ) has its own spacings, on which that energy depends steeply.", "The LDA has no long-range dispersion. Its binding energies in an early sample of bilayers differ from r²SCAN+rVV10's by 34% (144 cases, mostly below, and 50% at worst).", "In an early sample, Quantum ESPRESSO differs from VASP by 7% (47 cases, mostly below, and at worst −9.9 against +1.9 mV) in the step, and 11% (56 cases, mostly below, and 18% at worst) in the bridge's energy. Each such percentage is the sum of the differences' sizes over the sum of the values'. A later case can differ by more than the sample's worst.", "A Janus layer's own step differs between the codes through Quantum ESPRESSO's potentials, which were made for PBE. In one MoSSe layer its step is 11% under VASP's with PseudoDojo's and 5% over with SG15's, while harder potentials move VASP's by under 2%.", "Band edges and gaps weren't checked against measurements. These methods' gaps, HSE06's included, are usually under a free layer's quasiparticle gap."], "layers_from_the_bottom": [{"layer": "MoSSe (S–Mo–Se from the bottom)", "structure": "trigonal prismatic (H)", "r²SCAN+rVV10": {"own_lattice_constant_A": 3.236, "strain_percent": 0.0, "size_of_its_own_step_V": 0.741}}, {"layer": "MoSSe (Se–Mo–S from the bottom)", "structure": "trigonal prismatic (H)", "r²SCAN+rVV10": {"own_lattice_constant_A": 3.236, "strain_percent": 0.0, "size_of_its_own_step_V": 0.741}}], "symmetry": "The two hollow stackings are each other's mirror images, with the same energy and opposite dipoles. So only the first is listed, and the bridge and the eclipsed stacking have no vertical dipole.", "lattice_constant_A": {"r²SCAN+rVV10": 3.236, "rev-vdW-DF2": 3.228, "optB86b-vdW": 3.225, "LDA": 3.182}, "stackings": {"first hollow": {"sites": "AbA BcB", "spacing_A": {"r²SCAN+rVV10": 3.184, "rev-vdW-DF2": 3.093, "optB86b-vdW": 3.102, "LDA": 2.989}, "potential's_step_mV": {"r²SCAN+rVV10": -47.6, "rev-vdW-DF2": -51.6, "optB86b-vdW": -49.8, "LDA": -64.2, "HSE06-D3(BJ)": -46.6}, "upward_force_left_on_the_upper_layer_eV_per_A_per_cell": {"HSE06-D3(BJ)": -0.169}, "electrons_moved_up_1e12_per_cm2": {"r²SCAN+rVV10": [1.47]}, "rise_of_the_mean_potential_at_the_atoms_between_the_layers_mV": {"r²SCAN+rVV10": -44.7, "rev-vdW-DF2": -47.7, "rev-vdW-DF2 with spin–orbit coupling": -47.7, "optB86b-vdW": -45.9, "LDA": -58.8, "HSE06": -44.3}, "shear_mode_of_rigid_layers_per_cm": {"r²SCAN+rVV10": 20.4, "rev-vdW-DF2": 22.1, "optB86b-vdW": 21.8, "LDA": 24.6}, "breathing_mode_of_rigid_layers_per_cm": {"r²SCAN+rVV10": 36.9, "rev-vdW-DF2": 38.0, "optB86b-vdW": 37.6, "LDA": 38.7}, "gap_eV": {"r²SCAN+rVV10": 1.39, "rev-vdW-DF2": 1.227, "rev-vdW-DF2 with spin–orbit coupling": 1.211, "optB86b-vdW": 1.246, "LDA": 1.201, "HSE06": 1.792}, "valence_and_conduction_edges_against_the_vacuum_above_eV": {"r²SCAN+rVV10": [-6.017, -4.627], "rev-vdW-DF2": [-6.043, -4.816], "rev-vdW-DF2 with spin–orbit coupling": [-6.034, -4.823], "optB86b-vdW": [-6.006, -4.76], "LDA": [-6.018, -4.817], "HSE06": [-6.26, -4.467]}, "their_places": {"r²SCAN+rVV10": ["Γ, with 44% and 56% on the layers from the bottom", "K, with 100% and 0% on the layers from the bottom"], "rev-vdW-DF2 with spin–orbit coupling": ["Γ, with 45% and 55% on the layers from the bottom", "0.55 of the way from Γ to K, with 58% and 42% on the layers from the bottom"], "HSE06": ["Γ, with 45% and 55% on the layers from the bottom", "K, with 100% and 0% on the layers from the bottom"]}, "splitting_of_the_top_two_filled_levels_at_K_meV": {"r²SCAN+rVV10": 56.0, "rev-vdW-DF2": 62.0, "rev-vdW-DF2 with spin–orbit coupling": 63.0, "optB86b-vdW": 60.0, "LDA": 80.0, "HSE06": 56.0}}, "bridge": {"sites": "midway between the hollows", "energy_over_the_first_hollow_meV_per_cell": {"r²SCAN+rVV10": 18.86, "LDA": 24.96, "HSE06-D3(BJ)": 32.36}, "spacing_A": {"r²SCAN+rVV10": 3.28, "LDA": 3.121}, "upward_force_left_on_the_upper_layer_eV_per_A_per_cell": {"HSE06-D3(BJ)": -0.155}}, "eclipsed": {"sites": "AbA AbA", "energy_over_the_first_hollow_meV_per_cell": {"r²SCAN+rVV10": 95.64, "optB86b-vdW": 98.27, "LDA": 102.04, "HSE06-D3(BJ)": 156.54}, "spacing_A": {"r²SCAN+rVV10": 3.726, "rev-vdW-DF2": 3.659, "optB86b-vdW": 3.663, "LDA": 3.645}, "upward_force_left_on_the_upper_layer_eV_per_A_per_cell": {"HSE06-D3(BJ)": -0.124}}}, "sliding_between_the_hollows": {"change_in_the_step_from_the_first_to_the_second_mV": {"r²SCAN+rVV10": 95.2, "rev-vdW-DF2": 103.2, "optB86b-vdW": 99.7, "LDA": 128.4, "HSE06-D3(BJ)": 93.2}, "half_the_change_in_polarisation_pC_per_m": {"r²SCAN+rVV10": 0.421, "rev-vdW-DF2": 0.457, "optB86b-vdW": 0.441, "LDA": 0.569, "HSE06-D3(BJ)": 0.412}, "methods_agree_on_that_change's_sign": "yes", "barrier_from_the_lower_hollow_meV_per_cell": {"r²SCAN+rVV10": 18.86, "LDA": 24.96}, "barrier_from_the_lower_hollow_meV_per_A2": {"r²SCAN+rVV10": 2.08, "LDA": 2.847}, "largest_shear_stress_out_of_the_lower_hollow_MPa": {"r²SCAN+rVV10": 560.0, "optB86b-vdW": 628.0, "LDA": 789.0}}, "lone_wall_between_opposite_domains": {"model": "These are worked out from each method's sliding curve and the layer's stiffness, by the continuum Frenkel–Kontorova model of two flat sheets that share the strain, and not from a cell with a wall in it. A shear wall runs along the slip, and a tensile one across it. The width is the slip over its steepest gradient.", "layer's_C11_and_C12_N_per_m": {"r²SCAN+rVV10": [132.2, 31.5], "rev-vdW-DF2": [126.2, 28.2], "optB86b-vdW": [127.1, 28.4], "LDA": [135.2, 29.4]}, "shear_wall's_energy_eV_per_nm": {"r²SCAN+rVV10": 1.004, "rev-vdW-DF2": 1.061, "optB86b-vdW": 1.05, "LDA": 1.196}, "shear_wall's_width_nm": {"r²SCAN+rVV10": 3.63, "rev-vdW-DF2": 3.34, "optB86b-vdW": 3.39, "LDA": 3.13}, "tensile_wall's_energy_eV_per_nm": {"r²SCAN+rVV10": 1.627, "rev-vdW-DF2": 1.702, "optB86b-vdW": 1.685, "LDA": 1.912}, "tensile_wall's_width_nm": {"r²SCAN+rVV10": 5.88, "rev-vdW-DF2": 5.36, "optB86b-vdW": 5.45, "LDA": 5.0}}, "r²SCAN+rVV10_along_the_long_diagonal": {"shift_from_the_eclipsed_stacking_A": [0.0, 0.934, 1.868, 2.335, 2.802], "energy_meV_per_cell": [95.64, 57.92, 0.0, 10.61, 18.86], "spacing_A": [3.726, 3.496, 3.184, 3.236, 3.28], "potential's_step_mV": [0.0, -8.2, -47.6, -30.8, 0.0]}, "r²SCAN+rVV10_structure_in_the_first_hollow": {"cell_A": [[2.802, -1.6178, 0.0], [2.802, 1.6178, 0.0], [0.0, 0.0, 24.0]], "fractional_positions": {"S": "0.0000 0.0000 0.2997; 0.3333 0.3333 0.7003", "Mo": "0.3333 0.3333 0.3631; 0.6667 0.6667 0.6368", "Se": "0.0000 0.0000 0.4337; 0.3333 0.3333 0.5663"}}, "run_times": ["r²SCAN+rVV10 relaxation in VASP, 7 runs (3 to 6 atoms): 49 to 266 s each on 8 vCPUs (AMD EPYC, Intel Xeon).", "r²SCAN+rVV10 relaxation in VASP, 4 runs (6 atoms): 209 to 448 s each on 16 vCPUs (AMD EPYC, Intel Xeon).", "r²SCAN+rVV10 single point and bands in VASP (6 atoms): 116 s on 16 vCPUs (AMD EPYC).", "r²SCAN+rVV10 single points in VASP (6 atoms): 607 s on 8 vCPUs (AMD EPYC).", "rev-vdW-DF2 relaxation in VASP, 9 runs (3 to 6 atoms): 29 to 337 s each on 8 vCPUs (AMD EPYC, Intel Xeon).", "rev-vdW-DF2 single point and bands in VASP (6 atoms): 64 s on 8 vCPUs (AMD EPYC).", "rev-vdW-DF2 single point and bands with spin–orbit coupling in VASP (6 atoms): 341 s on 16 vCPUs (AMD EPYC).", "rev-vdW-DF2 single points in VASP (6 atoms): 202 s on 8 vCPUs (AMD EPYC).", "optB86b-vdW relaxation in VASP, 9 runs (3 to 6 atoms): 31 to 318 s each on 8 vCPUs (AMD EPYC, Intel Xeon).", "optB86b-vdW single point and bands in VASP (6 atoms): 115 s on 8 vCPUs (AMD EPYC).", "optB86b-vdW single points in VASP (6 atoms): 217 s on 8 vCPUs (AMD EPYC).", "LDA relaxation in VASP, 9 runs (3 to 6 atoms): 12 to 361 s each on 8 vCPUs (AMD EPYC, Intel Xeon).", "LDA single point and bands in VASP (6 atoms): 77 s on 8 vCPUs (AMD EPYC).", "LDA single points in VASP (6 atoms): 168 s on 8 vCPUs (AMD EPYC).", "HSE06-D3(BJ) single point in VASP, 3 runs (6 atoms): 628 to 1,179 s each on 32 vCPUs (AMD EPYC, Intel Xeon).", "r²SCAN+rVV10 single points with spin in VASP (6 atoms): 465 s on 8 vCPUs (AMD EPYC).", "r²SCAN+rVV10 single points of the layers, together and alone, in VASP (6 atoms): 164 s on 8 vCPUs (Intel Xeon)."]}